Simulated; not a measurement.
{"formula": "Rb2BiPuSe4", "space_group": "P2/m", "property": "Bader charges", "method": {"name": "r²SCAN+rVV10, with Bader's analysis of the density", "program": "our DFT code", "known_error": "In our tests on over 100 crystals, our DFT code's and VASP's mean charges of an element differed by 0.01 e in the median, and by about 0.3 e at most, in perchlorates, where our DFT code's match a calculation with all the electrons."}, "notes": ["Sites are numbered by element in the order of the structure's list, and are given only where an element's atoms differ by 0.05 e or more.", "A Bader charge is not an oxidation state: in a salt it's usually smaller, and in an alloy it also counts how the atoms share the space.", "Our own script averages the atoms' charges, and gives any maximum of the density on a bond between two like atoms of a non-metal or metalloid to those atoms.", "The values leave out spin–orbit coupling.", "The remaining notes are on the crystal's structure and ground state.", "A partly filled 5f shell has several states in r²SCAN, and a calculation can end in one that is up to 0.1 eV per atom above the lowest, with another gap and another ranking of the magnetic orders.", "r²SCAN puts the filled 5f levels of plutonium too high and the empty ones too low, so the real gap may be much wider than r²SCAN's.", "The ground state's two gaps alone don't show whether spin–orbit coupling has inverted the bands.", "With spin–orbit coupling a gap in r²SCAN+rVV10 is usually too narrow, unless the bands are inverted, so it needn't be nearer the real one than the gap without.", "r²SCAN+rVV10 can choose the wrong magnetic order, or give one to a crystal that really has none."], "caution": "The crystal's structure or ground state is in some doubt; see the notes after the results.", "structure": {"cell": {"a": 7.458, "b": 4.326, "c": 8.253, "beta": 107.56}, "sites": [["Rb", "1a", 0, 0, 0], ["Rb", "1e", 0.5, 0.5, 0], ["Bi", "1f", 0, 0.5, 0.5], ["Pu", "1g", 0.5, 0, 0.5], ["Se", "2m", 0.2367, 0, 0.7031], ["Se", "2n", 0.269, 0.5, 0.2987]], "relaxed_in": "r²SCAN+rVV10", "starting_structure": "a calculated one from the Alexandria database"}, "values": {"mean_charges_e": {"Rb": 0.79, "Bi": 1.19, "Pu": 1.75, "Se": -1.13}, "charges_of_unlike_sites_e": {"Se1": -1.08, "Se2": -1.18}, "mean_basin_volumes_Å3": {"Rb": 28.6, "Bi": 24.3, "Pu": 22.0, "Se": 37.6}}, "ground_state": {"method": "r²SCAN+rVV10", "program": "our DFT code", "energy_above_hull_meV_per_atom": 0, "magnetic_order": "antiferromagnetic", "kind_of_order_is_decided_in_this_method": false}, "notes_on_the_results": {"notes": ["The remaining notes are on the crystal's structure and ground state.", "The ground state's moments on plutonium are the spins alone, without the orbital moments that spin–orbit coupling brings. The real moments on plutonium, and their order, may be quite different, or they may vanish.", "The magnetic order is undecided, since the lowest states are too close to rank with confidence.", "The gap depends on the order: in r²SCAN+rVV10 and on the same k-points, another state, with a net moment of 5.0 μB per formula unit, has a gap that is 0.07 eV narrower."]}, "run_times": {"this_property": ["Our DFT code, r²SCAN+rVV10 single point with Bader charges (16 atoms, 80 k-points, spin-polarised): 3.1 min on 16 vCPUs (Intel Xeon)."]}}